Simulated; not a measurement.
{"formula": "Y2FeRh4B4", "space_group": "Fmmm", "property": "relaxed structure and formation energy", "method": {"name": "r²SCAN", "program": "dft", "known_error": "On alloys and other crystals with few anions or none in our tests, it missed measured formation enthalpies by 0.05 eV per atom and volumes by 1.5% on average. Its competing phases and elements may have used any of our builds. Put on one zero, their energies agreed within 0.13 meV per atom in nine of ten, but about one magnetic run in fifty ended in another state."}, "notes": ["A learned potential took the relaxation's first steps, and DFT finished it. No distortion of lower symmetry was looked for, except any that an order of spins or orbitals brings, so the crystal may be unstable against one.", "The hull is built from a list of measured and predicted phases of these elements, in the same method. Most of those were relaxed by a learned potential and then loosely by DFT, which in a few left the potential's cell as it was.", "In our tests the cohesive energies of 22 transition metals missed by 0.4 eV per atom on average, and a compound carries its elements' errors in proportion.", "The states at the Fermi level are averaged over about 0.1 eV.", "A label such as Rh1 counts that element's sites, in the structure's order.", "Our list of phases has no other structure of this formula, so none was compared.", "r²SCAN puts the magnetic metals Cr, Fe and Co too low in energy beside many of their compounds, so one that has been made can seem unstable, most of all where that element is among its competing phases. In our tests, the formation energies of CoSb, Co₂P, Zr₂Co, HfCo₂, FeGe, FeSi and Cr₃Si lay about 0.1 to 0.2 eV per atom above measured ones, but those of Pt's alloys with Cr or Fe (CrPt₃, FePt, FePt₃ and Fe₃Pt) lay about as far below."], "structure": {"cell": {"a": 5.388, "b": 9.376, "c": 11.258}, "sites": [["Y", "8i", 0, 0, 0.3607], ["Fe", "4a", 0, 0, 0], ["Rh", "8e", 0.25, 0.25, 0], ["Rh", "8f", 0.25, 0.25, 0.25], ["B", "16m", 0, 0.1476, 0.1295]], "relaxed_in": "r²SCAN", "before_relaxation": {"source": "a calculated one from the Open Quantum Materials Database", "space_group": "Fmmm", "cell": {"a": 5.42, "b": 9.423, "c": 11.32}, "sites": [["Y", "8i", 0, 0, 0.3602], ["Fe", "4a", 0, 0, 0], ["Rh", "8e", 0.25, 0.25, 0], ["Rh", "8f", 0.25, 0.25, 0.25], ["B", "16m", 0, 0.1466, 0.13]]}}, "values": {"formation_energy_eV_per_atom": -0.682, "energy_above_hull_meV_per_atom": 37, "cohesive_energy_eV_per_atom": 6.09, "band_gap_eV": 0.0, "states_at_fermi_level_per_eV_per_atom": 0.18, "unenhanced_sommerfeld_coefficient_mJ_per_K2_per_mol_of_atoms": 0.42, "density_g_per_cm3": 8.04, "volume_Å3_per_atom": 12.93, "magnetic_order": "none", "dimensions_of_bonding": 3, "is_polar": false, "nearest_neighbours_Å": {"Fe–B": 2.01, "Rh–B": 2.14, "Y–B": 2.95}, "neighbours": {"Y": "8 B (2 at 2.95, 4 at 3.03 and 2 at 3.31 Å), 8 Rh (4 at 2.98 and 4 at 3.13 Å), 2 Fe at 3.12 Å and 3 Y (1 at 3.14 and 2 at 3.67 Å)", "Fe": "4 B at 2.01 Å, 4 Rh at 2.70 Å and 4 Y at 3.12 Å", "Rh1": "4 B at 2.20 Å, 4 Rh (2 at 2.69 and 2 at 2.81 Å), 2 Fe at 2.70 Å and 4 Y at 3.13 Å", "Rh2": "4 B at 2.14 Å, 4 Rh (2 at 2.69 and 2 at 2.81 Å) and 4 Y at 2.98 Å [RhB₄ tetrahedron, angles 101 to 127°]", "B": "1 Fe at 2.01 Å, 4 Rh (2 at 2.14 and 2 at 2.20 Å) and 3 Y (1 at 2.95 and 2 at 3.03 Å)"}, "lowest_mixture_of_other_formulas": [{"formula": "Y2Rh5B4", "space_group": "Fmmm", "share_of_atoms": 0.333, "formation_energy_eV_per_atom": -0.789, "structure_is_by_analogy": true}, {"formula": "YRhB2", "space_group": "Pnma", "share_of_atoms": 0.303, "formation_energy_eV_per_atom": -0.776, "structure_is_from": "our own calculations"}, {"formula": "YRh3B", "space_group": "Pm-3m", "share_of_atoms": 0.227, "formation_energy_eV_per_atom": -0.828, "structure_is_from": "the Materials Project"}, {"formula": "Fe2B", "space_group": "I4/mcm", "share_of_atoms": 0.136, "formation_energy_eV_per_atom": -0.243, "structure_is_from": "the Materials Project"}], "energy_above_that_mixture_meV_per_atom": 37}, "notes_on_the_results": {"notes": ["The formation energy is relative to hcp Y (ferromagnetic in r²SCAN, unlike the real metal; the moments lower that metal by about 40 meV per Y atom), ferromagnetic bcc Fe, fcc Rh and α-rhombohedral B.", "No lower state came from starting with parallel or opposed spins."]}, "run_times": {"relaxation_and_ground_state": ["The learned potential PET-OMat, first guess at the structure, which DFT may not use (11 atoms): 8 s on 4 vCPUs (AMD EPYC).", "r²SCAN single point, 3 runs (11 atoms): from 9 s (360 k-points, light settings) to 19 s (256 k-points, spin-polarised, light settings) on 4 vCPUs (AMD EPYC), summing to 38 s.", "r²SCAN single point, 11 runs: from 8 s (11 atoms, 9×9×9 k-mesh) to 49 s (22 atoms, 180 k-points, spin-polarised, light settings) on 16 vCPUs (AMD EPYC), summing to 3.7 min.", "r²SCAN relaxation, 5 runs: from 12 s (11 atoms, 256 k-points, 6 steps) to 53 s (22 atoms, 120 k-points, spin-polarised, 10 steps) on 16 vCPUs (AMD EPYC), summing to 2.8 min.", "r²SCAN single point with band energies (11 atoms, 360 k-points, bands at 264 k-points): 12 s on 16 vCPUs (AMD EPYC).", "Together these used 1.8 vCPU-hours."]}}